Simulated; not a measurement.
{"formula": "TmPd2Ge", "space_group": "Pnma", "property": "orbital make-up of the electronic states", "method": {"name": "r²SCAN, with Löwdin's projections of the states", "program": "our DFT code", "known_error": "In our tests on 61 crystals, our DFT code and VASP agreed within 0.05 eV on a centre and 1 point on a share nine times in ten, but another choice of orbitals often changes a share by 10 to 60% of itself, and typically moves a centre by 0.1 eV, or by 0.3 for an early metal's d and 0.7 for a metal's p."}, "notes": ["Our DFT code projects the states on free atoms' orbitals, made orthogonal by Löwdin's method, and our own script averages over energy, so counts and shares are approximate.", "A shell's centre is the mean energy of the middle 80% of its filled states, over all its element's atoms, and its marks are the means around their 10% and 90% points. Its count includes its share of the bonds, so a formally empty shell has one too.", "Energies are from the Fermi level, and states are counted down to −12 eV, or −17 for Tm 5d, Ge 4s and Ge 4p. A shell may have gaps between its marks, so its centre is a mean and needn't be a level. Weight in a distant band can pull a mark far out, and the centre too.", "Densities of states are of both spins, and are converged to about 5%, except beside narrow peaks and in dips. Those at the Fermi level are averaged over about 0.1 eV, so beside a steep edge they take in its tail.", "The rest of the states lies in shells that aren't named, such as most elements' outer s, or in no orbital, as between the atoms. Most metals' empty p shells aren't projected on, so their neighbours' counts and shares take in part of that weight.", "The d shell of Tm is wide enough to take in part of the neighbours' states, so its weight in the filled states and at the Fermi level can be too high.", "The remaining notes are on the crystal's structure and ground state.", "Tm is calculated as trivalent, with its 4f electrons held in the core, so their moment and levels are left out. Its PAW file is pslibrary's, regenerated with an added f projector that was set by agreement with VASP."], "values": {"filled_shells": {"Tm 5d": {"electrons_per_atom": 1.9, "centre_eV": -2.93, "lower_mark_eV": -7.1, "upper_mark_eV": -0.5}, "Pd 4d": {"electrons_per_atom": 9.3, "centre_eV": -3.61, "lower_mark_eV": -5.2, "upper_mark_eV": -2.1}, "Ge 4s": {"electrons_per_atom": 1.3, "centre_eV": -9.55, "lower_mark_eV": -10.6, "upper_mark_eV": -3.8}, "Ge 4p": {"electrons_per_atom": 3.0, "centre_eV": -3.66, "lower_mark_eV": -5.9, "upper_mark_eV": -0.8}}, "states_at_the_fermi_level_per_eV_per_atom": 0.29, "mean_states_per_eV_per_atom_in_ranges_from_the_fermi_level": {"−1.5 to 0 eV": 0.43, "−0.3 to 0 eV": 0.29, "0 to 0.3 eV": 0.39, "0 to 1.5 eV": 0.43}, "shares_at_the_fermi_level_percent": {"Tm 5d": 30, "Ge 4p": 27, "Pd 4d": 25, "Ge 4s": 1, "the rest": 16}, "states_at_the_fermi_level_per_eV_per_atom_of_its_element": {"Tm 5d": 0.35, "Pd 4d": 0.14, "Ge 4s": 0.016, "Ge 4p": 0.31}}, "structure": {"cell": {"a": 7.242, "b": 7.077, "c": 5.531}, "sites": [["Tm", "4c", 0.0267, 0.25, 0.1462], ["Pd", "8d", 0.1844, 0.051, 0.5848], ["Ge", "4c", 0.3802, 0.25, 0.8566]], "relaxed_in": "r²SCAN", "starting_structure": "a calculated one from the Materials Project"}, "ground_state": {"method": "r²SCAN", "program": "our DFT code", "energy_above_hull_meV_per_atom": 0, "magnetic_order_without_4f_moments": "none"}, "notes_on_the_results": {"notes": ["Within 1.5 eV of the Fermi level the density of states, per eV and atom and averaged over about 0.1 eV, is highest (0.56) at +1.00 eV. Within 1.5 eV of the Fermi level it is lowest (0.27) at −0.05 eV."]}, "run_times": {"this_property": ["Our DFT code, r²SCAN single point with density of states (16 atoms, 175 k-points, 1,080-point k-mesh for the density of states): 39 s on 16 vCPUs (AMD EPYC)."]}}